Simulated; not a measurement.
{"formula": "Ti2CrCo", "space_group": "P4/mmm", "property": "magnetocrystalline anisotropy and orbital moments", "method": {"name": "r²SCAN with spin–orbit coupling, in the projected form, by second variation, summed by tetrahedra, without the spins' canting", "program": "dft", "known_error": "On 20 ferromagnetic metals in our tests, given their measured structures and orders, it had the measured easy direction for 16 and the anisotropy constant within a factor of two for 10, but another order can reverse its sign. r²SCAN has no unique form for spins that can tilt. On 60 random magnets with small cells, in the DFT code but with smearing, older PAW data and coarser k-meshes, the spin–orbit part in its multicollinear form, which we trust less, differed from the projected form's by a median of 21%, and had the other sign for 6."}, "notes": ["The anisotropy is for 0 K, and includes the dipolar energy. We haven't tested the orbital moments against measurements.", "The remaining notes are on the crystal's structure and ground state.", "r²SCAN puts the magnetic metals Cr, Fe and Co too low in energy beside many of their compounds, so one that has been made can seem unstable, most of all where that element is among its competing phases.", "r²SCAN can give a metal moments that are too large, or that the real one lacks, and can choose the wrong order."], "caution": "Some of these results are doubtful; see the notes after them.", "structure": {"cell": {"a": 4.27, "c": 2.995}, "sites": [["Ti", "2e", 0, 0.5, 0.5], ["Cr", "1a", 0, 0, 0], ["Co", "1c", 0.5, 0.5, 0]], "relaxed_in": "r²SCAN", "starting_structure": "a calculated one from the Alexandria database"}, "values": {"anisotropy_constant_MJ_per_m3": 0.012, "anisotropy_energy_meV_per_magnetic_atom": 0.002, "easy_axis": "c", "direction_is_clear_of_the_k_point_error": false, "spin_magnetisation_T": 0.32, "orbital_moments_μB": {"spins along c": {"Ti": -0.012, "Cr": -0.005, "Co": 0.041}, "spins along a": {"Ti": -0.008, "Cr": -0.006, "Co": 0.042}}}, "ground_state": {"method": "r²SCAN", "program": "dft", "energy_above_hull_meV_per_atom": 73, "magnetic_order": "ferromagnetic"}, "notes_on_the_results": {"notes": ["Spin–orbit coupling is added to the collinear state by second variation. In r²SCAN the spin moments within atomic spheres are Ti −0.49, Cr 1.69, Co 1.18 μB. The magnetic atoms are taken to be those of Cr and Co.", "The easy axis comes out as c. Spins at right angles to it, along a, cost 0.0020 meV per magnetic atom more, so K = 0.0116 MJ/m³, to within about 0.0095 from the k-points and how they are summed. K is too near its error, so which direction is easier isn't settled.", "In meV per magnetic atom, the energy along a less that along c is made of +0.0017 from spin–orbit coupling in second variation with smearing, −0.0032 from removing the smearing and +0.0035 from the dipolar fields between the atoms (without a sample's shape). Half the change in each element's spin–orbit energy is Ti +0.0059, Cr −0.0104, Co +0.0056. That splits what two elements cause together equally between them, and would add up to the first part if second order were exact. The shares leave out what removing the smearing adds, so they are at best a rough guide to which element causes the anisotropy.", "Orbital moments are means over a site's atoms, projected on orthogonalised (Löwdin) atomic orbitals, in second variation, and positive where parallel to the atom's spin.", "The anisotropy field 2|K|/M would be 0.091 T and the hardness 0.38, but no field, magnetic hardness or energy product is given as a value, since K's sign isn't settled.", "The elements' parts nearly cancel, so second variation may be far off a self-consistent result.", "The dipolar part is summed over the spin density of the run without spin–orbit coupling. It leaves out each atom's field on itself, taking an atom to be all the points that lie nearest to it. With touching spheres as the atoms, it would be +0.0041 meV per magnetic atom, in place of +0.0035.", "In its projected form, r²SCAN sees the spin density only along the direction that is being tested, so a tilt of the spins away from that direction has no exchange field. Symmetry lets the spins cant when they lie along some of these directions. The projected form leaves out the energy of that canting, which can exceed the whole anisotropy, and reverse its sign.", "The finest k-mesh has 5,488 points. The directions' energies are summed on it by tetrahedra, which have no smearing but converge more slowly with the k-mesh. The density, the spin and orbital moments and the elements' shares have a Gaussian smearing of 0.1 eV. The PAW data and the cutoff, of 561 eV, are the defaults of the DFT code."]}, "run_times": {"this_property": ["r²SCAN single point (4 atoms, 686 k-points, spin-polarised): 26 s on 4 vCPUs (Intel Xeon).", "NumPy and SciPy, dipolar sum over the spin density: 4 s on 4 vCPUs (Intel Xeon).", "r²SCAN single point with force-theorem magnetic anisotropy, continued from the converged state (4 atoms, 686 k-points, 5,488-point k-mesh for the non-self-consistent bands, spin-polarised): 2.5 min on 4 vCPUs (Intel Xeon).", "Together these used 12 vCPU-minutes."]}}